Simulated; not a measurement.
{"formula": "NiIr2Zn5", "space_group": "I4/mmm", "property": "optical response and colour of a metal", "method": {"name": "r²SCAN", "program": "dft", "known_error": "In our tests on 21 metals, its reflectance near 633 nm missed the measured one by 4 percentage points in the median, but by 19 to 28 in copper, TiN and AuAl₂, and in an earlier test by 38 in VN."}, "notes": ["The spectrum is that of independent particles, without local fields or spin–orbit coupling. The free electrons' damping isn't calculated, but taken as 0.1 eV. The transitions between bands are smeared by 0.1 eV, and their lifetimes, which would smooth peaks and dips, are left out.", "A reflectance is a flat surface's at normal incidence, and the colour is that of its mirror reflection in daylight. They and ε are means over polarisations. The film is free-standing and has that mean ε, and the sunlight is AM1.5G. The sphere is far smaller than the wavelength, and a value for a range is a mean over photon energy.", "These are the figures of the magnetic order that is given, and can change much with that order. The plasma energy and colour can be far off if the moments are false.", "The lowest plasmon is taken as the first energy at which ε₁ rises through zero with an ε₂ under 2, or under 5 if that zero is sharp. The strongest peak of energy loss can lie far higher. Over 8 eV ε₁ often grazes zero, so the plasmon can be many eV wide, and another zero could have counted. Its energy hasn't been tested against measurement."], "caution": "The crystal's structure or ground state is in some doubt; see the notes after the results.", "structure": {"cell": {"a": 5.862, "c": 6.122}, "sites": [["Ni", "2a", 0, 0, 0], ["Ir", "4c", 0, 0.5, 0], ["Zn", "2b", 0, 0, 0.5], ["Zn", "8f", 0.25, 0.25, 0.25]], "relaxed_in": "r²SCAN", "starting_structure": "a calculated one from the Alexandria database"}, "values": {"unscreened_plasma_energy_of_free_electrons_eV": 4.42, "least_unscreened_plasma_energy_over_polarisations_eV": 3.72, "polarisation_of_plasmon_and_onset": "across c", "lowest_plasmon_eV": 14.85, "interband_onset_eV": null, "reflectance_percent": {"450 nm": 50, "550 nm": 61, "633 nm": 65, "650 nm": 64}, "permittivity_at_633_nm": {"ε1": -8.6, "ε2": 19}, "interband_ε2": {"0.5 eV": 113, "0.75 eV": 72, "1 eV": 38, "1.25 eV": 29, "1.5 eV": 23, "2 eV": 18, "3 eV": 6.9, "5 eV": 11}, "plasmonic_quality_−ε1/ε2_at_633_nm": 0.45, "colour_CIELAB": {"L*": 83, "a*": -2, "b*": 11, "C*": 11}, "sunlight_absorbed_by_an_opaque_piece_percent": 36, "daylight_through_a_10_nm_film_percent": 29, "width_of_hyperbolic_range_eV": 0.0, "absorption_of_a_small_sphere_in_water_um2_per_um3": {"400 to 700 nm": 24, "700 to 1350 nm": 4.3}, "mean_interband_ε2_from_800_to_2500_nm": 51}, "ground_state": {"method": "r²SCAN", "program": "dft", "energy_above_hull_meV_per_atom": 56, "magnetic_order": "ferromagnetic"}, "notes_on_the_results": {"notes": ["The free electrons' plasma energy is 4.42 eV (4.7 across c and 3.7 along c). The plasmon is given for light polarised across c, where the crystal conducts best. That polarisation's ε₁ first rises through zero at 3.48 eV, but with an ε₂ of 6.2 that is too damped to count as a plasmon. The lowest zero that is sharp, or has little loss, is the plasmon at 14.85 eV.", "Up to 8 eV, the mean ε₂ of the transitions between bands has local peaks of 113 at 0.5 eV and 11 at 5.0 eV. For light polarised across c, the ε₂ of the transitions between bands is already over 1 at 0.3 eV, the lowest energy that is looked at, so no onset is given. A clear window, in which it stays under 1 just above the plasmon, is looked for only where the plasmon lies under 5 eV.", "At 633 nm, depending on the polarisation, it reflects 68% across c and 58% along c, a contrast of 9 points by the unrounded values.", "Between 0.5 and 5 eV, a small sphere of it in water absorbs with its most prominent peak at 2.97 eV, where its cross-section for each volume is 40 μm² per μm³ and ε is −2.3 + 6.8i for the polarisation that absorbs most. The sphere's plasmon needs ε₁ near −3.5 and a small ε₂.", "From 0.86 eV to 1.88 eV, ε₁ is negative for one polarisation and positive for another, and that is the widest of several such stretches. But to count as hyperbolic it has to be larger in size than ε₂ in both, and no such range is 0.05 eV wide. Within that stretch it comes nearest at 1.12 eV, where ε is −33 + 35i across c and 7.7 + 32i along c.", "The remaining notes are on the crystal's structure and ground state.", "DFT often gives a metal weak moments that the real one lacks, so this one's may not be real."]}, "run_times": {"this_property": ["r²SCAN single point with independent-particle optics (8 atoms, 864 k-points, 108 bands, k·p interpolation between the k-points, spin-polarised): 2.7 min on 4 vCPUs (AMD EPYC)."]}}